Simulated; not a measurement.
{"formula": "KTaOBr4", "space_group": "C2", "property": "refractive index and optical absorption", "method": {"name": "r²SCAN+rVV10 by independent particles, moved to HSE06's gap, without excitons, local fields, phonons or spin–orbit coupling", "program": "dft", "known_error": "In our tests on 54 crystals with direct gaps over 1.2 eV, it missed the refractive index measured below the gap by 3% on average, while Abbe numbers were about a quarter too high, and absorption near the edge was often only half the measured."}, "notes": ["Local fields would lower the index and the absorption most for light polarised perpendicular to its layers. In our tests on four layered semiconductors, that index less the one within the layers was 0.2 to 0.6 too high, so a large birefringence may be half the real one, and a small one many times too small or of the wrong sign.", "The onsets share the error of HSE06's gap. In our tests on 25 oxides of early transition metals to which it gave 2 to 4 eV, HSE06 missed the measured gap, mostly an edge of absorption, by 0.4 eV on average, and was usually too wide.", "The remaining notes are on the crystal's structure and ground state.", "The gap of a halide in r²SCAN+rVV10 is typically 25 to 35% too narrow, by our tests.", "With spin–orbit coupling a gap in r²SCAN+rVV10 is usually too narrow, so it needn't be nearer the real one than the gap without."], "caution": "Some of these results are doubtful; see the notes after them.", "structure": {"cell": {"a": 13.283, "b": 3.901, "c": 7.558, "beta": 107.04}, "sites": [["K", "2a", 0, 0, 0], ["Ta", "2b", 0, 0.535, 0.5], ["O", "2b", 0, 0.0052, 0.5], ["Br", "4c", 0.1403, 0.4974, 0.3332], ["Br", "4c", 0.1439, 0.498, 0.8092]], "relaxed_in": "r²SCAN+rVV10", "starting_structure": "a calculated one, made by putting other elements into a structure from the Materials Project or the Crystallography Open Database and relaxing it with the learned potential PET-OMat"}, "values": {"refractive_index_at_long_wavelengths": 2.07, "electronic_permittivity": 4.3, "refractive_index_at_589_nm": 2.19, "refractive_index_at_589_nm_by_polarisation": {"along b": 2.06, "at 27° from c": 2.23, "at 10° from a": 2.26}, "birefringence_at_long_wavelengths": 0.146, "birefringence_at_589_nm": 0.199, "abbe_number": 11, "onset_of_direct_absorption_at_1_per_μm_eV": 3.35, "onset_above_band_gap_eV": 0.11, "onset_of_direct_absorption_at_10_per_μm_eV": 3.53, "direct_absorption_at_589_nm_per_μm": 0, "efficiency_of_an_ideal_solar_cell_0.5_μm_thick_by_direct_absorption_percent": 2.0}, "ground_state": {"method": "r²SCAN+rVV10", "program": "dft", "energy_above_hull_meV_per_atom": 0, "magnetic_order": "none"}, "notes_on_the_results": {"notes": ["Every transition is moved up by 0.74 eV, which makes the least direct gap 3.28 eV, as in HSE06. The band gap in HSE06 is 3.24 eV, and without phonons nothing is absorbed between the two.", "The transition across r²SCAN+rVV10's least direct gap, at Γ, is weak: its Kane energy 2|p|²/m is 0.01 eV, as a mean over polarisations. The first transition at that point whose mean Kane energy is 1 eV or more lies 0.51 eV higher.", "Some polarisation reaches 1 per μm at 3.33 eV, and at 3.55 eV all of them do, a spread of 0.22 eV. The first polarisation lies at 6° from a and the last along b, 90° apart.", "Up to 10 eV, the mean ε₂, smoothed by 0.1 eV, has peaks of 6.3 at 4.0 eV, 3.7 at 6.7 eV, 3.3 at 8.0 eV and 5.2 at 9.4 eV.", "Spin–orbit coupling, which is left out, narrows the least direct gap by 0.17 eV, and may move the onsets by as much."]}, "run_times": {"this_property": ["HSE06 single point with band energies (7 atoms, 60 k-points, bands at 5 k-points): 21 s on 16 vCPUs (Intel Xeon).", "r²SCAN+rVV10 single point with independent-particle optics (7 atoms, 108 k-points, 68 bands, k·p interpolation between the k-points): 22 s on 4 vCPUs (AMD EPYC).", "r²SCAN+rVV10 single point with independent-particle optics (7 atoms, 108 k-points, 1 k-point for the optics, 21 empty bands): 19 s on 4 vCPUs (AMD EPYC).", "Together these used 8.3 vCPU-minutes."]}}